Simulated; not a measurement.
{"formula": "VCuSb", "space_group": "P4/nmm", "property": "altermagnetism and spin splitting", "method": {"name": "r²SCAN", "program": "dft", "known_error": "Its classing of a given order agreed with a second analysis for all 137 antiferromagnets in our tests, so it is as sure as the calculated order and structure."}, "notes": ["In the calculated order, spins are opposed in all of the V–V pairs at 2.76 Å and in none at 3.91 Å. The real crystal's pattern can be another.", "The values leave out spin–orbit coupling."], "caution": "The crystal's structure or ground state is in some doubt; see the notes after the results.", "structure": {"origin_choice": 2, "cell": {"a": 3.907, "c": 6.559}, "sites": [["V", "2a", 0.75, 0.25, 0], ["Cu", "2c", 0.25, 0.25, 0.2824], ["Sb", "2c", 0.25, 0.25, 0.6936]], "relaxed_in": "r²SCAN", "starting_structure": "a calculated one from the Alexandria database"}, "values": {"is_altermagnet": false, "largest_spin_moment_within_a_sphere_μB": 1.37}, "ground_state": {"method": "r²SCAN", "program": "dft", "energy_above_hull_meV_per_atom": 44, "magnetic_order": "antiferromagnetic"}, "notes_on_the_results": {"notes": ["It isn't an altermagnet, since an inversion takes one spin's atoms to the other's, which makes the two spins' bands the same at every k-point. None of the orders that were searched is one.", "The remaining notes are on the crystal's structure and ground state.", "Only some starts reach its moments, and DFT often gives such a metal moments that the real one lacks, so this one's may not be real."]}}